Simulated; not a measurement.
{"formula": "AgZn6Al", "space_group": "P4/mmm", "property": "electric field gradients and quadrupole couplings", "method": {"name": "r²SCAN", "program": "dft", "known_error": "In our tests on 74 crystals, 83 quadrupole couplings of various elements lay typically 10% from the measured ones, and within 25% four times in five, though small ones can be far off."}, "notes": ["The gradients are for atoms at rest. Vzz is the tensor's principal value of largest size. A coupling is the size of eQVzz/h, for the isotope's tabulated quadrupole moment Q (Stone, IAEA, INDC(NDS)-0833, 2021). A site's number counts its element's sites in the structure's order."], "caution": "Some of these results are doubtful; see the notes after them.", "structure": {"cell": {"a": 5.538, "c": 3.867}, "sites": [["Ag", "1a", 0, 0, 0], ["Zn", "2f", 0, 0.5, 0], ["Zn", "4k", 0.2531, 0.2531, 0.5], ["Al", "1c", 0.5, 0.5, 0]], "relaxed_in": "r²SCAN", "starting_structure": "a calculated one from the Alexandria database"}, "values": {"sites": {"Ag": {"Vzz_1e21_V_per_m2": 1.02, "asymmetry": 0.0}, "Zn1": {"Vzz_1e21_V_per_m2": -0.73, "asymmetry": 0.94, "isotope": "67Zn", "quadrupole_coupling_size_MHz": 2.15, "highest_NQR_line_MHz": 0.576}, "Zn2": {"Vzz_1e21_V_per_m2": 0.53, "asymmetry": 0.65, "isotope": "67Zn", "quadrupole_coupling_size_MHz": 1.57, "highest_NQR_line_MHz": 0.44}, "Al": {"Vzz_1e21_V_per_m2": -0.37, "asymmetry": 0.0, "Vzz_axis": "along c", "isotope": "27Al", "quadrupole_coupling_size_MHz": 1.3, "highest_NQR_line_MHz": 0.39}}}, "ground_state": {"method": "r²SCAN", "program": "dft", "energy_above_hull_meV_per_atom": 45, "magnetic_order": "none"}, "notes_on_the_results": {"notes": ["At Al, a coarser mesh of k-points changes the gradient by 6%.", "By Löwdin's projections, Al's p orbital along the axis of Vzz holds 1.10 electrons, and the two across it 1.11 each on average. These counts move charge from anions to cations, so they compare only between sites with like neighbours, and to about 0.03 electron. In our tests an imbalance of under 0.2 electron followed the gradient poorly.", "At Ag, Zn1 and Zn2, a coarser mesh of k-points may change the gradient by up to a quarter, or by 0.04 × 10²¹ V/m² where it is small.", "Where the asymmetry is near 1, Vzz's sign and axis say little."]}, "run_times": {"this_property": ["r²SCAN single point with electric field gradients (8 atoms, 3,328 k-points): 15 s on 16 vCPUs (AMD EPYC).", "r²SCAN single point with electric field gradients (8 atoms, 1,536 k-points): 23 s on 4 vCPUs (AMD EPYC).", "r²SCAN single point (8 atoms, 784 k-points): 24 s on 4 vCPUs (AMD EPYC).", "Together these used 7.1 vCPU-minutes."]}}